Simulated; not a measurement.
{"formula": "BaBiIO6", "space_group": "P312", "property": "band gap", "method": {"name": "HSE06, without phonons or spin–orbit coupling, but for the values that name the coupling", "program": "dft", "known_error": "In our tests on 56 compounds of Tl, Pb or Bi, HSE06 without spin–orbit coupling missed the measured gap by 0.5 eV on average, and was usually too wide."}, "notes": ["HSE06's band edges were sought on its k-mesh, at points where the ground state's bands lie at or near their edges, and where its own levels pointed to a narrower gap. So a place that symmetry doesn't fix is usually taken from those bands, and is only rough.", "The change that spin–orbit coupling makes to the gap is from HSE06 made self-consistent with it.", "In our tests on 16 gaps under 4 eV, HSE06 with the coupling was 0.2 eV narrower than measured on average, and it can be 1 eV narrower in an ionic crystal.", "Coordinates of k are in the reciprocal axes of the conventional cell."], "structure": {"cell": {"a": 5.776, "c": 5.441}, "sites": [["Ba", "1a", 0, 0, 0], ["Bi", "1d", "1/3", "2/3", 0.5], ["I", "1f", "2/3", "1/3", 0.5], ["O", "6l", 0.4042, 0.0593, 0.6995]], "relaxed_in": "r²SCAN", "starting_structure": "a calculated one from the Alexandria database"}, "values": {"band_gap_eV": 4.03, "gap_type": "indirect", "valence_top_at": "near k = (0.33, 0.33, 0.33)", "conduction_bottom_at": "A", "least_direct_gap_eV": 4.09, "least_direct_gap_at": "near k = (0.33, 0.33, 0.33)", "band_gap_with_spin_orbit_eV": 3.67, "least_direct_gap_with_spin_orbit_eV": 3.72}, "ground_state": {"method": "r²SCAN", "program": "dft", "energy_above_hull_meV_per_atom": 32, "band_gap_eV": 3.19, "band_gap_with_spin_orbit_eV": 2.95, "magnetic_order": "none"}, "run_times": {"this_property": ["HSE06 single point with band energies, 2 runs (9 atoms, bands at 2 k-points): 18 s (3×3×3 k-mesh) and 40 s (4×4×4 k-mesh) on 16 vCPUs (Intel Xeon).", "HSE06+SOC single point with band energies (9 atoms, 3×3×3 k-mesh, bands at 2 k-points): 2.0 min on 16 vCPUs (Intel Xeon).", "Together these used 48 vCPU-minutes."]}}